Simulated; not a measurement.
{"formula": "CeNiUO6", "space_group": "P-31c", "property": "band gap", "method": {"name": "HSE06, without phonons or spin–orbit coupling, but for the values that name the coupling", "program": "dft", "known_error": "In our tests on 44 magnetic insulators of 3d metals, HSE06 missed the measured gap, mostly an edge of absorption, by 0.7 eV on average, and was usually too wide."}, "notes": ["The least direct gap is taken within one spin.", "Excitations within a partly filled d shell can absorb light far below this gap.", "That is with the moments along c, and is only an estimate, since a magnet's band edges may be other states in the two methods.", "The remaining notes are on the crystal's structure and ground state.", "r²SCAN+U can choose the wrong magnetic order, or give one to a crystal that really has none."], "caution": "The crystal's structure or ground state is in some doubt; see the notes after the results.", "structure": {"cell": {"a": 5.296, "c": 10.03}, "sites": [["Ce", "2b", 0, 0, 0], ["Ni", "2c", "1/3", "2/3", 0.25], ["U", "2d", "2/3", "1/3", 0.25], ["O", "12i", -0.0008, 0.3441, 0.636]], "relaxed_in": "r²SCAN+U (U = 1 eV on Ce, 2.4 eV on Ni and 1 eV on uranium)", "starting_structure": "a calculated one from the Alexandria database"}, "values": {"band_gap_eV": 3.0, "gap_type": "indirect, but nearly direct", "valence_top_at": "M", "conduction_bottom_at": "Γ", "least_direct_gap_eV": 3.02, "least_direct_gap_at": "M", "band_gap_with_spin_orbit_eV": 2.81, "sizes_of_the_largest_moments_within_atomic_spheres_μB": {"Ni": 1.7}}, "ground_state": {"method": "r²SCAN+U", "program": "dft", "energy_above_hull_meV_per_atom": 66, "band_gap_eV": 1.72, "band_gap_with_spin_orbit_eV": 1.53, "magnetic_order": "ferromagnetic", "kind_of_order_is_decided_in_this_method": false}, "notes_on_the_results": {"notes": ["Both edges belong to the majority spin.", "The gap with spin–orbit coupling is HSE06's, less the 0.19 eV that the coupling takes from the gap in r²SCAN+U on this structure.", "The remaining notes are on the crystal's structure and ground state.", "The magnetic order is undecided, since the lowest states are too close to rank with confidence."]}, "run_times": {"this_property": ["HSE06 single point with band energies (18 atoms, 32 k-points, bands at 1 k-point, spin-polarised): 93 s on 16 vCPUs (Intel Xeon)."]}}